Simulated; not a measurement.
{"formula": "Zr2NiAs2", "space_group": "P6_3/mmc", "property": "phonon-limited electrical resistivity", "method": {"name": "Harmonic phonons and their coupling to the electrons by linear response in r²SCAN, without spin–orbit coupling, and then the Boltzmann equation, whose result our own script scales to the converged plasma energy", "program": "dft", "known_error": "In our tests it gave 0.35 to 1.6 times the measured resistivities of 37 compounds, and typically 0.85 times."}, "notes": ["The mesh of phonons stands for a supercell 12 Å wide. The electrons' smearing of 0.4 eV, with which the phonons were calculated, can hide a weak charge-density wave. For the sums over the Fermi surface, the phonons and their coupling were interpolated onto a much denser mesh.", "The resistivity that is given without an axis is the inverse of the conductivity's mean over directions, the mean free path is a mean too, and the plasma energy a root mean square.", "The wire is a square one along the best of three directions at right angles, whose walls scatter every electron diffusely. Wires in other directions may differ: in our two tests on cubic metals, they gave up to 7% more in NiAl, and about twice as much in ReO₃.", "In our tests on 20 superconductors, λ in r²SCAN was typically 1.5 times the value inferred from experiment."], "caution": "Some of these results are doubtful; see the notes after them.", "values": {"resistivity_300K_microohm_cm": 41, "resistivity_by_axis_300K_microohm_cm": {"a": 40, "c": 44}, "resistivity_rise_300K_percent_per_K": 0.36, "resistivity_77K_microohm_cm": 7.0, "resistivity_of_8nm_wire_along_best_of_three_axes_300K_microohm_cm": 90, "current_weighted_mean_free_path_300K_nm": 12, "drude_lifetime_300K_fs": 22, "electronic_thermal_conductivity_by_wiedemann_franz_300K_W_per_m_K": 18, "plasma_energy_eV": 2.3, "plasma_energy_by_axis_eV": {"a": 2.3, "c": 2.3}, "root_mean_square_fermi_speed_1e6_m_per_s": 0.48, "states_of_both_spins_at_fermi_level_per_eV_per_atom": 0.16, "electron_phonon_coupling_lambda": 0.18, "transport_electron_phonon_coupling": 0.19, "phonon_energy_below_which_half_of_the_transport_coupling_lies_meV": 16, "phonon_energy_below_which_half_of_the_resistivity_at_77K_lies_meV": 13}, "structure": {"cell": {"a": 3.906, "c": 13.258}, "sites": [["Zr", "4f", "1/3", "2/3", 0.6122], ["Ni", "2b", 0, 0, 0.25], ["As", "2a", 0, 0, 0], ["As", "2c", "1/3", "2/3", 0.25]], "relaxed_in": "r²SCAN", "starting_structure": "a calculated one from the Materials Project"}, "ground_state": {"method": "r²SCAN", "program": "dft", "energy_above_hull_meV_per_atom": 0, "magnetic_order": "none"}, "notes_on_the_results": {"notes": ["In μΩ cm, the resistivity is 1207 times the transport coupling, λ_tr, over the square of the plasma energy in eV, times 0.96 for how fully 300 K excites the phonons, and times 0.98 for the rest: the current favours the states that scatter least, and the bands change within kT of the Fermi level. The rise with temperature and the value at 77 K are by Ziman's formula, which at 77 K lay 10 to 80% above the full Boltzmann equation in our tests.", "The mean free path isn't scaled to the converged plasma energy, and its convergence with the mesh for the Fermi surface wasn't checked. With an eighth of the points on the mesh for the Fermi surface, the resistivity comes out within 1%, and the wire's differs by under 1%. The full mesh's density of states is within 3% of the converged one. The phonons' own mesh wasn't refined. The phonons were calculated directly at none of the wavevectors that would double the primitive cell, so an instability there could be missed."]}, "run_times": {"this_property": ["r²SCAN single point, 2 runs (10 atoms): 6 s (72 k-points) and 12 s (676 k-points) on 4 vCPUs (Intel Xeon).", "r²SCAN relaxation (10 atoms, 300 k-points, 2 steps): 8 s on 16 vCPUs (Intel Xeon).", "r²SCAN DFPT electron–phonon coupling with its ground state, Boltzmann resistivity and Eliashberg equations (10 atoms, 243 k-points, 9-point q-mesh, 4,608-point fine k- and q-mesh): 16 min on 60 vCPUs (AMD EPYC).", "Together these used 16 vCPU-hours."]}}